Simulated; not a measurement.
{"formula": "Ti6Sb2S", "space_group": "P-62m", "property": "magnetic moments under pressure", "method": {"name": "r²SCAN, from cells of slightly less and more volume with the shape and atoms relaxed, at 0 K", "program": "dft", "known_error": "In our tests of r²SCAN on three strongly magnetic metals, the net moment's fall with pressure was within 12% of the measured one in two of them, but three times too small in YFe₂, and in 29 crystals whose d ln m/d ln V was 1 or more, another meta-GGA found no magnetic order in half, and typically differed by a factor of two in the rest."}, "notes": ["The values leave out spin–orbit coupling."], "caution": "The crystal's structure or ground state is in some doubt; see the notes after the results.", "structure": {"cell": {"a": 7.116, "c": 3.511}, "sites": [["Ti", "3f", 0.2383, 0, 0], ["Ti", "3g", 0.6322, 0, 0.5], ["Sb", "2c", "1/3", "2/3", 0], ["S", "1b", 0, 0, 0.5]], "relaxed_in": "r²SCAN", "starting_structure": "a calculated one from the Alexandria database"}, "values": {"log_moment_slope_with_log_volume": 3.23, "hydrostatic_bulk_modulus_GPa": 131}, "ground_state": {"method": "r²SCAN", "program": "dft", "energy_above_hull_meV_per_atom": 27, "magnetic_order": "ferromagnetic", "kind_of_order_is_decided_in_this_method": false}, "notes_on_the_results": {"notes": ["With 2% less and more volume (steps of 0.02 in ln V), and the shape and atoms relaxed, in the same magnetic order, the pressure changes by +2.73 and −2.50 GPa, which is a bulk modulus of 131 GPa. Each 1% of volume changes a by 0.29% and c by 0.41%.", "The integral of the spin density's size, which is 0.09 μB per atom, changes by −7.14% when squeezed and by +5.76% when stretched, so d ln m/d ln V is 3.23. The net moment changes by −0.049 and +0.038 μB per formula unit.", "The remaining notes are on the crystal's structure and ground state.", "The magnetic order is undecided, since the lowest states are too close to rank with confidence. DFT often gives a metal weak moments that the real one lacks, so this one's may not be real."]}, "run_times": {"this_property": ["r²SCAN relaxation in a fixed cell, 5 runs (9 atoms, 686 k-points, spin-polarised): from 26 s (2 steps) to 46 s (4 steps) on 16 vCPUs (AMD EPYC), summing to 2.9 min."]}}